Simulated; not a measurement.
{"formula": "RbNa2Ag3As2", "space_group": "R-3m", "property": "Bader charges", "method": {"name": "r²SCAN+rVV10, with Bader's analysis of the density", "program": "our DFT code", "known_error": "In our tests on over 100 crystals, our DFT code's and VASP's mean charges of an element differed by 0.01 e in the median, and by about 0.3 e at most, in perchlorates, where our DFT code's match a calculation with all the electrons."}, "notes": ["A Bader charge is not an oxidation state: in a salt it's usually smaller, and in an alloy it also counts how the atoms share the space.", "Our own script averages the atoms' charges, and gives any maximum of the density on a bond between two like atoms of a non-metal or metalloid to those atoms."], "caution": "The crystal's structure or ground state is in some doubt; see the notes after the results.", "values": {"mean_charges_e": {"Rb": 0.73, "Na": 0.83, "Ag": -0.16, "As": -0.96}, "mean_basin_volumes_Å3": {"Rb": 27.3, "Na": 10.7, "Ag": 24.7, "As": 35.7}}, "structure": {"cell": {"a": 5.697, "c": 20.747}, "sites": [["Rb", "3a", 0, 0, 0], ["Na", "6c", 0, 0, 0.4099], ["Ag", "9d", 0.5, 0, 0.5], ["As", "6c", 0, 0, 0.2609]], "relaxed_in": "r²SCAN+rVV10", "starting_structure": "a calculated one, made by putting other elements into a structure from the Materials Project or the Crystallography Open Database and relaxing it with the learned potential PET-OMat"}, "ground_state": {"method": "r²SCAN+rVV10", "program": "our DFT code", "energy_above_hull_meV_per_atom": 0, "magnetic_order": "none"}, "notes_on_the_results": {"notes": ["The remaining notes are on the crystal's structure and ground state.", "At its size, the gap in r²SCAN+rVV10 is typically 20 to 40% too narrow, by our tests, and can be under half the real one."]}, "run_times": {"this_property": ["Our DFT code, r²SCAN+rVV10 single point with Bader charges (8 atoms, 245 k-points): 36 s on 4 vCPUs (Intel Xeon)."]}}